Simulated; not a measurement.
{"formula": "NbRu3", "space_group": "Pm-3m", "property": "shifts of the vibrations at Γ with pressure", "method": {"name": "harmonic modes at Γ, from force constants by perturbation theory in r²SCAN, in cells with 2% less and more volume, with the shape and atoms relaxed", "program": "The DFT code, with our own scripts for the modes and their slopes", "known_error": "In our only test on a metal, Sb, the slope was nearly twice the measured one, while in 14 insulators without moments, half of 62 measured slopes, all under 10 cm⁻¹ per GPa, were met within 0.4."}, "notes": ["A Grüneisen parameter is −d ln ν/d ln V, and a slope is that times the frequency over the bulk modulus, both at zero pressure and 0 K.", "In our tests, two codes' Grüneisen parameters differed by up to 0.15 for lines above 170 cm⁻¹, and mostly by up to 0.4 for those from 90 to 150, and none under 90 was compared. For a line near 90 cm⁻¹ that pressure softens fast, they were −5.9 and −4.4.", "The k-points can move a metal's low modes far: in our tests a denser mesh raised one by half in one metal, and made a large imaginary one real in another."], "caution": "Some of these results are doubtful; see the notes after them.", "values": {"highest_mode_slope_cm-1_per_GPa": 2.2, "highest_mode_gruneisen_parameter": 3.23, "least_gruneisen_parameter_of_modes_from_50_cm-1": 2.7, "modes": [{"frequency_cm-1": 134, "symmetry": "T1u", "allowed_in": "infrared", "gruneisen_parameter": 3.4, "slope_cm-1_per_GPa": 1.6, "kinetic_energy_and_motion": "Ru 56%, Nb 44%"}, {"frequency_cm-1": 153, "symmetry": "T2u", "allowed_in": "neither Raman nor infrared", "gruneisen_parameter": 2.7, "slope_cm-1_per_GPa": 1.5, "kinetic_energy_and_motion": "Ru 100%"}, {"frequency_cm-1": 200, "symmetry": "T1u", "allowed_in": "infrared", "gruneisen_parameter": 3.23, "slope_cm-1_per_GPa": 2.2, "kinetic_energy_and_motion": "Ru 68%, Nb 32%"}], "bulk_modulus_GPa": 287}, "structure": {"cell": {"a": 3.872}, "sites": [["Nb", "1a", 0, 0, 0], ["Ru", "3c", 0, 0.5, 0.5]], "relaxed_in": "r²SCAN", "starting_structure": "a calculated one from the Materials Project"}, "ground_state": {"method": "r²SCAN", "program": "dft", "energy_above_hull_meV_per_atom": 25, "magnetic_order": "none"}, "notes_on_the_results": {"notes": ["If it's really a metal, free electrons largely hide the infrared lines.", "A separate calculation of its harmonic spectrum, by frozen waves, found no imaginary mode at its own wavevectors."]}, "run_times": {"this_property": ["r²SCAN relaxation in a fixed cell, 3 runs (4 atoms, 3,456 k-points, 1 step): 19 to 20 s each on 4 vCPUs (AMD EPYC), summing to 58 s.", "r²SCAN DFPT Γ-point phonons with their ground state, 3 runs (4 atoms, 3,456 k-points): 73 to 75 s each on 16 vCPUs (AMD EPYC), summing to 3.7 min.", "Together these used 63 vCPU-minutes."]}}